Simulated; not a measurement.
{"material": "ScRh on diamond(001)", "family": "contacts to diamond", "design": {"semiconductor": "diamond", "face": "(001)", "contact": "ScRh", "termination": null}, "name": "ScRh on diamond(001)", "semiconductor": "diamond", "semiconductor_face": "(001)", "contact": "ScRh", "contact_structure": "relaxed from COD 2310892", "contact_space_group": "Pm-3m", "spin": "none, so any magnetic order is left out", "terminating_element": null, "segregated_element": null, "method": "Periodic cells of alternating semiconductor and contact, each with two interfaces and its own orientation of the contact, which takes the strain. The learned potential PET-MAD chose each cell's endings and arrangement. Our DFT code then relaxed all but the semiconductor's middle in r²SCAN (PAW, 480 eV). A barrier joins r²SCAN's Fermi level to the bulk's HSE06 band edges through the electrostatic potential in that middle, with spin–orbit coupling in the valence edge. It and the interface energy are means of the cell's two interfaces. The interface energy is against the bulk semiconductor and the strained contact, whose strain energy is the learned potential's, at the chemical potentials given, which are in the middle of any range that is left free, and against the pure element for any added atoms. That with no reservoir has each cell at the potentials that favour it least, of those that the two crystals allow. A relaxation has settled once its forces are under 0.12 eV/Å and the next step promises under 0.03 eV, or once they are under 0.35 eV/Å and two steps have gained under 0.03 eV.", "check_against_measurements": {"summary": "This method failed its comparison with measurements on such contacts. Against published hole barriers of 38 contacts on bare or terminated diamond, it was 0.62 eV off (root mean square), and 0.31 eV too high on average. The difference between two contacts or terminations was 0.66 eV off, which ties with the 0.67 eV of predicting none. Compounds and interface energies are unchecked. That comparison came before terminated faces were made to keep their order, and a rerun of most of those cases was no better. The calculated gap is 5.30 eV, against a measured 5.47 (as quoted by Baumann and Nemanich, Journal of Applied Physics 83, 2072, 1998). So these values are this method's, and aren't known to be a real contact's.", "properties": {}}, "notes": ["with one cell, the barrier is that of the arrangement found, and another search could give a different one", "every interface is clean and at 0 K; the search lets the outer 3 to 4 Å of each crystal mix, which for a reactive metal can take up most or all of the contact, as that may be only 11 Å thick", "the search is short and can miss the lowest arrangement, and the barriers have no image lowering or band bending", "the k-mesh is shifted to leave out the zone's centre, so states at a band's very edge aren't sampled; a negative barrier means that the Fermi level lies in the band, and its size is rough", "VASP supplied the band edges' small steps from the k-mesh to the true extrema, and the spin–orbit shift"], "electron_barrier_eV": 4.49, "hole_barrier_eV": 0.81, "hse06_band_gap_eV": 5.3, "interface_energy_J_per_m2": 3.52, "interface_energy_with_no_reservoir_J_per_m2": 4.38, "values_are": "means over the cells", "cells_without_a_result": 0, "barrier_standard_error_eV": 0.14, "barrier_standard_error_is": "from the 0.14 eV by which such a contact's cells usually scatter", "chemical_potentials_against_the_elements_eV": {"C": 0.0, "Sc": -1.09, "Rh": -1.09}, "cells": [{"contact_face": "(100)", "contact_strains_percent": [-0.8, -0.8], "area_angstrom2": 50.7, "formula": "C185Rh20Sc25", "electron_barrier_eV": 4.49, "hole_barrier_eV": 0.81, "interface_energy_J_per_m2": 3.52, "k_mesh": [4, 4, 1], "largest_force_eV_per_angstrom": 0.205, "relaxation_settled": true, "thickest_mixed_layer_angstrom": 0.0, "contact_atoms": 45, "contact_atoms_over_3.6_angstrom_from_the_semiconductors": 33, "structure_from_the_learned_potential": {"lattice_angstrom": [[5.035, 5.035, 0.0], [-5.035, 5.035, 0.0], [-1.051, -0.452, 36.35]], "species": ["Sc", "Sc", "Sc", "Sc", "Sc", "Rh", "Rh", "Rh", "Rh", "Rh", "Sc", "Sc", "Sc", "Sc", "Sc", "C", "C", "C", "C", "C", "C", "C", "C", "C", "C", "C", "C", "C", "C", "C", "C", "C", "C", "C", "C", "C", "C", "C", "C", "C", "C", "C", "C", "C", "C", "C", "C", "C", "C", "C", "C", "C", "C", "C", "C", "C", "C", "C", "C", "C", "C", "C", "C", "C", "C", "C", "C", "C", "C", "C", "C", "C", "C", "C", "C", "C", "C", "C", "C", "C", "C", "C", "C", "C", "C", "C", "C", "C", "C", "C", "C", "C", "C", "C", "C", "C", "C", "C", "C", "C", "C", "C", "C", "C", "C", "C", "C", "C", "C", "C", "C", "C", "C", "C", "C", "C", "C", "C", "C", "C", "C", "C", "C", "C", "C", "C", "C", "C", "C", "C", "C", "C", "C", "C", "C", "C", "C", "C", "C", "C", "C", "C", "C", "C", "C", "C", "C", "C", "C", "C", "C", "C", "C", "C", "C", "C", "C", "C", "C", "C", "C", "C", "C", "C", "C", "C", "C", "C", "C", "C", "C", "C", "C", "C", "C", "C", "C", "C", "C", "C", "C", "C", "C", "C", "C", "C", "C", "C", "C", "C", "C", "C", "C", "C", "C", "C", "C", "C", "C", "C", "Sc", "Sc", "Sc", "Sc", "Sc", "Rh", "Rh", "Rh", "Rh", "Rh", "Sc", "Sc", "Sc", "Sc", "Sc", "Rh", "Rh", "Rh", "Rh", "Rh", "Sc", "Sc", "Sc", "Sc", "Sc", "Rh", "Rh", "Rh", "Rh", "Rh"], "cartesian_positions_angstrom": [[1.899, 4.598, -14.96], [-0.114, 8.614, -14.96], [-1.131, 5.588, -14.927], [0.895, 1.56, -14.919], [-2.125, 2.574, -14.907], [-0.112, 3.604, -13.387], [0.9, 6.637, -13.385], [-2.117, 7.601, -13.373], [-3.183, 4.57, -13.357], [3.917, 5.58, -13.353], [-0.172, 8.554, -11.75], [1.852, 4.714, -11.713], [-1.224, 5.447, -11.524], [1.055, 1.605, -11.506], [-1.966, 2.445, -11.383], [-0.028, 3.484, -11.18], [0.009, 4.163, -9.803], [0.021, 5.946, -9.748], [2.504, 5.864, -9.746], [-2.524, 5.863, -9.745], [-2.507, 4.202, -9.738], [2.539, 4.182, -9.713], [-0.019, 0.768, -9.721], [0.001, 9.246, -9.694], [-1.249, 6.209, -8.929], [1.252, 6.21, -8.911], [-3.773, 6.197, -8.924], [3.771, 6.196, -8.919], [1.279, 3.864, -8.913], [-3.772, 3.866, -8.917], [-1.261, 3.869, -8.912], [3.778, 3.866, -8.893], [-1.255, 2.522, -8.092], [1.257, 2.51, -8.099], [1.272, 7.554, -8.096], [-1.264, 7.552, -8.097], [-1.247, 5.031, -7.916], [1.248, 5.029, -7.916], [-3.767, 5.028, -7.912], [3.763, 5.038, -7.9], [0.011, 7.56, -7.177], [2.516, 2.514, -7.166], [-0.001, 2.507, -7.179], [2.518, 7.551, -7.167], [0.001, 5.039, -7.066], [-2.514, 5.034, -7.067], [-0.003, 10.071, -7.068], [2.509, 5.04, -7.064], [-2.517, 6.303, -6.221], [0.003, 8.799, -6.223], [-2.507, 3.76, -6.229], [0.0, 6.312, -6.226], [-0.003, 3.758, -6.237], [2.512, 3.764, -6.222], [0.008, 1.271, -6.226], [2.512, 6.312, -6.223], [1.26, 1.273, -5.335], [1.249, 3.76, -5.342], [-1.256, 3.757, -5.338], [1.266, 8.802, -5.345], [-1.258, 1.268, -5.339], [-1.258, 6.308, -5.334], [-1.257, 8.799, -5.346], [1.258, 6.313, -5.342], [-3.773, 5.037, -4.449], [1.259, 5.038, -4.455], [3.778, 5.024, -4.454], [-1.262, 5.035, -4.453], [1.257, 2.518, -4.44], [-1.263, 7.559, -4.446], [-1.26, 2.514, -4.439], [1.263, 7.556, -4.445], [0.0, 0.0, -3.561], [0.0, 2.518, -3.561], [-2.518, 2.518, -3.561], [-2.518, 5.036, -3.561], [2.518, 2.518, -3.561], [2.518, 5.036, -3.561], [0.0, 5.036, -3.561], [0.0, 7.553, -3.561], [0.0, 1.259, -2.67], [0.0, 3.777, -2.67], [-2.518, 3.777, -2.67], [-2.518, 6.294, -2.67], [2.518, 3.777, -2.67], [2.518, 6.294, -2.67], [0.0, 6.294, -2.67], [0.0, 8.812, -2.67], [-3.777, 3.777, -1.78], [1.259, 1.259, -1.78], [-1.259, 1.259, -1.78], [-1.259, 3.777, -1.78], [-1.259, 6.294, -1.78], [3.777, 3.777, -1.78], [1.259, 3.777, -1.78], [1.259, 6.294, -1.78], [-3.777, 5.036, -0.89], [1.259, 2.518, -0.89], [-1.259, 2.518, -0.89], [-1.259, 5.036, -0.89], [-1.259, 7.553, -0.89], [3.777, 5.036, -0.89], [1.259, 5.036, -0.89], [1.259, 7.553, -0.89], [-2.518, 2.518, 0.0], [-2.518, 5.036, 0.0], [0.0, 0.0, 0.0], [0.0, 2.518, 0.0], [0.0, 5.036, 0.0], [0.0, 7.553, 0.0], [2.518, 2.518, 0.0], [2.518, 5.036, 0.0], [-2.518, 3.777, 0.89], [-2.518, 6.294, 0.89], [0.0, 1.259, 0.89], [0.0, 3.777, 0.89], [0.0, 6.294, 0.89], [0.0, 8.812, 0.89], [2.518, 3.777, 0.89], [2.518, 6.294, 0.89], [-1.259, 1.259, 1.78], [-1.259, 3.777, 1.78], [-3.777, 3.777, 1.78], [1.259, 1.259, 1.78], [1.259, 3.777, 1.78], [1.259, 6.294, 1.78], [-1.259, 6.294, 1.78], [3.777, 3.777, 1.78], [-1.259, 2.518, 2.67], [-1.259, 5.036, 2.67], [-3.777, 5.036, 2.67], [1.259, 2.518, 2.67], [1.259, 5.036, 2.67], [1.259, 7.553, 2.67], [-1.259, 7.553, 2.67], [3.777, 5.036, 2.67], [0.0, 0.0, 3.561], [0.0, 2.518, 3.561], [-2.518, 2.518, 3.561], [-2.518, 5.036, 3.561], [2.518, 2.518, 3.561], [2.518, 5.036, 3.561], [0.0, 5.036, 3.561], [0.0, 7.553, 3.561], [-2.523, 6.294, 4.443], [-2.519, 3.775, 4.441], [2.521, 3.775, 4.439], [2.516, 6.298, 4.44], [0.005, 1.256, 4.456], [-0.003, 6.295, 4.457], [0.002, 3.776, 4.454], [0.0, 8.813, 4.455], [-1.278, 6.295, 5.338], [3.763, 6.306, 5.336], [3.759, 3.785, 5.335], [-3.76, 6.296, 5.345], [-1.277, 3.775, 5.334], [-3.762, 3.777, 5.339], [1.276, 3.776, 5.336], [1.277, 6.294, 5.339], [-1.273, 2.525, 6.233], [-1.277, 7.561, 6.223], [1.275, 2.522, 6.233], [-3.762, 5.034, 6.223], [-1.278, 5.034, 6.224], [1.269, 7.552, 6.227], [3.762, 5.044, 6.222], [1.275, 5.031, 6.222], [5.035, 5.035, 7.061], [0.003, 2.524, 7.068], [-0.001, 5.037, 7.056], [-0.005, 7.555, 7.069], [-2.512, 7.556, 7.176], [-2.52, 2.52, 7.174], [-2.524, 5.034, 7.172], [2.515, 5.033, 7.171], [-0.004, 1.255, 7.904], [-0.008, 6.286, 7.898], [0.004, 8.821, 7.909], [-0.007, 3.788, 7.913], [2.517, 6.298, 8.094], [-2.513, 3.778, 8.101], [2.519, 3.781, 8.105], [-2.52, 6.296, 8.096], [1.165, 1.269, 8.903], [-1.175, 1.24, 8.916], [-1.163, 6.283, 8.908], [1.156, 6.303, 8.901], [-1.169, 8.809, 8.912], [-1.167, 3.772, 8.921], [1.163, 8.83, 8.922], [1.166, 3.794, 8.924], [-0.843, 7.526, 9.689], [-0.842, 2.507, 9.71], [0.851, 5.081, 9.725], [0.791, 2.522, 9.721], [-4.158, 5.058, 9.731], [4.212, 5.011, 9.741], [0.789, 7.574, 9.731], [-0.828, 5.017, 9.761], [-0.079, 1.167, 11.503], [1.914, 6.839, 11.502], [-2.263, 5.197, 11.563], [0.622, 4.012, 11.572], [-1.02, 8.346, 11.646], [-0.154, 6.148, 13.305], [1.901, 2.112, 13.305], [-1.234, 3.136, 13.333], [2.836, 5.125, 13.344], [-4.152, 4.122, 13.344], [-0.151, 1.113, 14.905], [1.852, 7.132, 14.907], [0.832, 4.121, 14.907], [-2.171, 5.144, 14.914], [-1.154, 8.165, 14.914], [2.861, 5.137, 16.552], [1.852, 2.12, 16.552], [-4.186, 4.132, 16.556], [-0.162, 6.143, 16.556], [-1.171, 3.12, 16.574], [0.848, 4.13, 18.161], [-0.16, 1.109, 18.166], [-1.168, 8.161, 18.156], [-2.174, 5.138, 18.167], [1.854, 7.152, 18.168], [2.863, 5.144, 19.76], [1.851, 2.118, 19.761], [-4.188, 4.131, 19.759], [-0.163, 6.15, 19.757], [-1.171, 3.124, 19.795]]}, "structure_relaxed_in_r2scan": {"lattice_angstrom": [[5.035, 5.035, 0.0], [-5.035, 5.035, 0.0], [-0.938, -0.474, 36.193]], "species": ["Sc", "Sc", "Sc", "Sc", "Sc", "Rh", "Rh", "Rh", "Rh", "Rh", "Sc", "Sc", "Sc", "Sc", "Sc", "C", "C", "C", "C", "C", "C", "C", "C", "C", "C", "C", "C", "C", "C", "C", "C", "C", "C", "C", "C", "C", "C", "C", "C", "C", "C", "C", "C", "C", "C", "C", "C", "C", "C", "C", "C", "C", "C", "C", "C", "C", "C", "C", "C", "C", "C", "C", "C", "C", "C", "C", "C", "C", "C", "C", "C", "C", "C", "C", "C", "C", "C", "C", "C", "C", "C", "C", "C", "C", "C", "C", "C", "C", "C", "C", "C", "C", "C", "C", "C", "C", "C", "C", "C", "C", "C", "C", "C", "C", "C", "C", "C", "C", "C", "C", "C", "C", "C", "C", "C", "C", "C", "C", "C", "C", "C", "C", "C", "C", "C", "C", "C", "C", "C", "C", "C", "C", "C", "C", "C", "C", "C", "C", "C", "C", "C", "C", "C", "C", "C", "C", "C", "C", "C", "C", "C", "C", "C", "C", "C", "C", "C", "C", "C", "C", "C", "C", "C", "C", "C", "C", "C", "C", "C", "C", "C", "C", "C", "C", "C", "C", "C", "C", "C", "C", "C", "C", "C", "C", "C", "C", "C", "C", "C", "C", "C", "C", "C", "C", "C", "C", "C", "C", "C", "C", "Sc", "Sc", "Sc", "Sc", "Sc", "Rh", "Rh", "Rh", "Rh", "Rh", "Sc", "Sc", "Sc", "Sc", "Sc", "Rh", "Rh", "Rh", "Rh", "Rh", "Sc", "Sc", "Sc", "Sc", "Sc", "Rh", "Rh", "Rh", "Rh", "Rh"], "cartesian_positions_angstrom": [[1.755, 4.602, -14.88], [-0.276, 8.609, -14.874], [-1.281, 5.566, -14.844], [0.745, 1.536, -14.846], [-2.294, 2.574, -14.815], [-0.221, 3.591, -13.361], [0.702, 6.675, -13.298], [-2.293, 7.569, -13.349], [-3.352, 4.532, -13.271], [3.769, 5.582, -13.296], [-0.574, 8.554, -11.609], [1.642, 4.816, -11.622], [-1.334, 5.398, -11.526], [0.981, 1.604, -11.466], [-2.122, 2.501, -11.374], [-0.133, 3.445, -11.158], [-0.011, 4.134, -9.783], [0.006, 5.931, -9.766], [2.511, 5.876, -9.754], [-2.537, 5.867, -9.731], [-2.506, 4.203, -9.753], [2.55, 4.184, -9.738], [-0.029, 0.747, -9.666], [0.021, 9.287, -9.654], [-1.26, 6.224, -8.934], [1.253, 6.211, -8.934], [-3.775, 6.204, -8.91], [3.763, 6.197, -8.913], [1.271, 3.858, -8.932], [-3.758, 3.867, -8.913], [-1.257, 3.868, -8.907], [3.777, 3.864, -8.896], [-1.254, 2.516, -8.099], [1.254, 2.517, -8.107], [1.267, 7.554, -8.105], [-1.262, 7.558, -8.1], [-1.249, 5.039, -7.932], [1.25, 5.033, -7.94], [-3.764, 5.028, -7.905], [3.763, 5.035, -7.9], [0.003, 7.555, -7.182], [2.513, 2.518, -7.176], [0.001, 2.517, -7.172], [2.523, 7.55, -7.176], [0.002, 5.042, -7.078], [-2.509, 5.043, -7.07], [0.0, 10.07, -7.063], [2.508, 5.035, -7.07], [-2.513, 6.312, -6.229], [-0.0, 8.795, -6.228], [-2.513, 3.764, -6.233], [0.001, 6.313, -6.234], [0.002, 3.767, -6.235], [2.511, 3.763, -6.23], [0.002, 1.271, -6.226], [2.514, 6.308, -6.229], [1.262, 1.271, -5.339], [1.257, 3.762, -5.339], [-1.256, 3.761, -5.344], [1.261, 8.796, -5.344], [-1.259, 1.274, -5.34], [-1.257, 6.31, -5.34], [-1.261, 8.798, -5.342], [1.257, 6.311, -5.341], [-3.776, 5.032, -4.456], [1.258, 5.037, -4.456], [3.776, 5.035, -4.456], [-1.258, 5.034, -4.456], [1.258, 2.516, -4.445], [-1.258, 7.554, -4.445], [-1.259, 2.518, -4.445], [1.259, 7.554, -4.445], [0.0, 0.0, -3.561], [0.0, 2.518, -3.561], [-2.518, 2.518, -3.561], [-2.518, 5.036, -3.561], [2.518, 2.518, -3.561], [2.518, 5.036, -3.561], [0.0, 5.036, -3.561], [0.0, 7.553, -3.561], [0.0, 1.259, -2.67], [0.0, 3.777, -2.67], [-2.518, 3.777, -2.67], [-2.518, 6.294, -2.67], [2.518, 3.777, -2.67], [2.518, 6.294, -2.67], [0.0, 6.294, -2.67], [0.0, 8.812, -2.67], [-3.777, 3.777, -1.78], [1.259, 1.259, -1.78], [-1.259, 1.259, -1.78], [-1.259, 3.777, -1.78], [-1.259, 6.294, -1.78], [3.777, 3.777, -1.78], [1.259, 3.777, -1.78], [1.259, 6.294, -1.78], [-3.777, 5.036, -0.89], [1.259, 2.518, -0.89], [-1.259, 2.518, -0.89], [-1.259, 5.036, -0.89], [-1.259, 7.553, -0.89], [3.777, 5.036, -0.89], [1.259, 5.036, -0.89], [1.259, 7.553, -0.89], [-2.518, 2.518, 0.0], [-2.518, 5.036, 0.0], [0.0, 0.0, 0.0], [0.0, 2.518, 0.0], [0.0, 5.036, 0.0], [0.0, 7.553, 0.0], [2.518, 2.518, 0.0], [2.518, 5.036, 0.0], [-2.518, 3.777, 0.89], [-2.518, 6.294, 0.89], [0.0, 1.259, 0.89], [0.0, 3.777, 0.89], [0.0, 6.294, 0.89], [0.0, 8.812, 0.89], [2.518, 3.777, 0.89], [2.518, 6.294, 0.89], [-1.259, 1.259, 1.78], [-1.259, 3.777, 1.78], [-3.777, 3.777, 1.78], [1.259, 1.259, 1.78], [1.259, 3.777, 1.78], [1.259, 6.294, 1.78], [-1.259, 6.294, 1.78], [3.777, 3.777, 1.78], [-1.259, 2.518, 2.67], [-1.259, 5.036, 2.67], [-3.777, 5.036, 2.67], [1.259, 2.518, 2.67], [1.259, 5.036, 2.67], [1.259, 7.553, 2.67], [-1.259, 7.553, 2.67], [3.777, 5.036, 2.67], [0.0, 0.0, 3.561], [0.0, 2.518, 3.561], [-2.518, 2.518, 3.561], [-2.518, 5.036, 3.561], [2.518, 2.518, 3.561], [2.518, 5.036, 3.561], [0.0, 5.036, 3.561], [0.0, 7.553, 3.561], [-2.517, 6.295, 4.446], [-2.516, 3.776, 4.445], [2.517, 3.776, 4.445], [2.517, 6.295, 4.445], [0.0, 1.259, 4.456], [-0.0, 6.294, 4.456], [-0.001, 3.776, 4.455], [0.002, 8.812, 4.455], [-1.273, 6.297, 5.342], [3.762, 6.293, 5.341], [3.763, 3.78, 5.338], [-3.761, 6.295, 5.342], [-1.273, 3.777, 5.342], [-3.76, 3.777, 5.341], [1.273, 3.776, 5.34], [1.273, 6.292, 5.341], [-1.272, 2.518, 6.23], [-1.275, 7.559, 6.229], [1.275, 2.517, 6.233], [-3.762, 5.036, 6.23], [-1.275, 5.036, 6.229], [1.273, 7.554, 6.229], [3.761, 5.036, 6.232], [1.273, 5.031, 6.23], [5.034, 5.038, 7.07], [0.001, 2.518, 7.075], [0.0, 5.03, 7.066], [-0.002, 7.556, 7.066], [-2.516, 7.548, 7.18], [-2.515, 2.525, 7.174], [-2.52, 5.031, 7.178], [2.516, 5.037, 7.177], [-0.001, 1.257, 7.924], [-0.003, 6.288, 7.902], [0.002, 8.823, 7.918], [0.002, 3.774, 7.929], [2.516, 6.301, 8.093], [-2.519, 3.778, 8.11], [2.518, 3.773, 8.104], [-2.516, 6.288, 8.104], [1.169, 1.267, 8.918], [-1.179, 1.245, 8.92], [-1.163, 6.276, 8.91], [1.167, 6.306, 8.889], [-1.176, 8.806, 8.913], [-1.17, 3.77, 8.924], [1.167, 8.827, 8.927], [1.18, 3.783, 8.931], [-0.816, 7.516, 9.68], [-0.864, 2.512, 9.74], [0.858, 5.078, 9.717], [0.812, 2.514, 9.752], [-4.155, 5.05, 9.757], [4.184, 5.015, 9.755], [0.784, 7.581, 9.713], [-0.813, 5.018, 9.757], [-0.076, 1.151, 11.503], [1.916, 6.687, 11.339], [-2.333, 5.175, 11.458], [0.512, 3.981, 11.529], [-1.142, 8.398, 11.581], [-0.236, 6.121, 13.223], [1.861, 2.092, 13.254], [-1.315, 3.095, 13.258], [2.781, 5.09, 13.301], [-4.206, 4.102, 13.263], [-0.189, 1.085, 14.816], [1.785, 7.1, 14.789], [0.767, 4.097, 14.814], [-2.224, 5.119, 14.821], [-1.201, 8.136, 14.827], [2.813, 5.114, 16.475], [1.806, 2.095, 16.479], [-4.226, 4.102, 16.475], [-0.214, 6.116, 16.478], [-1.222, 3.091, 16.486], [0.801, 4.103, 18.074], [-0.21, 1.082, 18.08], [-1.216, 8.136, 18.07], [-2.22, 5.111, 18.09], [1.803, 7.129, 18.084], [2.821, 5.124, 19.684], [1.806, 2.09, 19.68], [-4.235, 4.096, 19.681], [-0.211, 6.121, 19.682], [-1.211, 3.09, 19.713]]}}], "notes_on_the_results": {"notes": ["the search could add or remove atoms at the chemical potentials given, as if from a reservoir, and the interface energy includes what that gained; had the two crystals been their only source, with pure elements left over, the same cells would give 4.38 J/m², or less if those elements reacted in turn"]}, "run_times": ["structure search with the learned potential PET-MAD (230 atoms): 1,561 s on 16 vCPUs (AMD EPYC).", "r²SCAN relaxation in our DFT code (230 atoms): 532 s on 16 vCPUs (AMD EPYC).", "r²SCAN single point in our DFT code (230 atoms): 520 s on 16 vCPUs (AMD EPYC)."]}